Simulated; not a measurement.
{"formula": "Cr4AuGaC2", "space_group": "P-6m2", "property": "electric field gradients and quadrupole couplings", "method": {"name": "r²SCAN", "program": "dft", "known_error": "These runs use the DFT code's usual PAW data, as the ground state did."}, "notes": ["The gradients are for atoms at rest. Vzz is the tensor's principal value of largest size. A coupling is the size of eQVzz/h, for the isotope's tabulated quadrupole moment Q (Stone, IAEA, INDC(NDS)-0833, 2021). A site's number counts its element's sites in the structure's order.", "Spin–orbit coupling is left out, which can move the gradients at and beside Au. In our tests it moved some heavy elements' by next to nothing, and Bi's in Bi₂Se₃ by over half.", "The gradients are those of the magnetic state, whose order, uneven filling of the orbitals or slight distortion can give a site a gradient or an asymmetry that the structure's symmetry forbids. Where it makes a site's atoms differ, the largest is given. An NQR line leaves out the hyperfine field of that order, which would split it.", "The remaining notes are on the crystal's structure and ground state.", "r²SCAN puts the magnetic metals Cr, Fe and Co too low in energy beside many of their compounds, so one that has been made can seem unstable, most of all where that element is among its competing phases.", "r²SCAN can give a metal moments that are too large, or that the real one lacks, and can choose the wrong order."], "caution": "Some of these results are doubtful; see the notes after them.", "structure": {"cell": {"a": 2.973, "c": 12.735}, "sites": [["Cr", "2g", 0, 0, 0.336], ["Cr", "2h", "1/3", "2/3", 0.1737], ["Au", "1a", 0, 0, 0], ["Ga", "1d", "1/3", "2/3", 0.5], ["C", "2i", "2/3", "1/3", 0.2548]], "relaxed_in": "r²SCAN", "starting_structure": "a calculated one from the Open Quantum Materials Database"}, "values": {"sites": {"Cr1": {"Vzz_1e21_V_per_m2": 1.01, "asymmetry": 0.0, "isotope": "53Cr", "quadrupole_coupling_size_MHz": 3.65, "highest_NQR_line_MHz": 1.83}, "Cr2": {"Vzz_1e21_V_per_m2": 1.33, "asymmetry": 0.0, "isotope": "53Cr", "quadrupole_coupling_size_MHz": 4.81, "highest_NQR_line_MHz": 2.41}, "Au": {"Vzz_1e21_V_per_m2": -18.9, "asymmetry": 0.0, "Vzz_axis": "along c", "isotope": "197Au", "quadrupole_coupling_size_MHz": 250, "highest_NQR_line_MHz": 125}, "Ga": {"Vzz_1e21_V_per_m2": -15.6, "asymmetry": 0.0, "isotope": "69Ga", "quadrupole_coupling_size_MHz": 64.6, "highest_NQR_line_MHz": 32.3}, "C": {"Vzz_1e21_V_per_m2": -0.03}}}, "ground_state": {"method": "r²SCAN", "program": "dft", "energy_above_hull_meV_per_atom": 48, "magnetic_order": "ferrimagnetic", "kind_of_order_is_decided_in_this_method": false}, "notes_on_the_results": {"notes": ["By Löwdin's projections in the DFT code, Au's d orbitals hold 9.65 electrons, and dxy + dx²−y² − (dxz + dyz)/2 − dz² is +0.08, with z along the axis of Vzz. These counts move charge from anions to cations, so they compare only between sites with like neighbours, and to about 0.03 electron. A positive imbalance makes Vzz more positive, but uneven p orbitals, which aren't counted, often outweigh it.", "The gradient at Au is less sure than the known error says. Those of linear gold(I) were 11 to 38% too small, and those of square-planar gold(III) up to 1.9 mm/s off, most of all where the measured one is near zero.", "At Cr1, Cr2, Ga and C, a coarser mesh of k-points may change the gradient by up to a quarter, or by 0.04 × 10²¹ V/m² where it is small.", "At C the asymmetry comes out as 0.00. Only Vzz is given as a value, and it shows only that the gradient is near zero, since in a metal so small a one may be mostly the k-mesh's noise."]}, "run_times": {"this_property": ["r²SCAN single point with electric field gradients (8 atoms, 5,103 k-points, spin-polarised): 3.0 min on 4 vCPUs (Intel Xeon).", "r²SCAN single point with electric field gradients on a coarser k-mesh as a check (8 atoms, 2,205 k-points, spin-polarised): 2.8 min on 4 vCPUs (Intel Xeon).", "r²SCAN single point (8 atoms, 1,156 k-points, spin-polarised): 1.9 min on 4 vCPUs (Intel Xeon).", "Together these used 31 vCPU-minutes."]}}